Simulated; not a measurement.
{"formula": "Ca2Ni3RhP4", "space_group": "P-4m2", "property": "orbital make-up of the electronic states", "method": {"name": "r²SCAN, with Löwdin's projections of the states", "program": "our DFT code", "known_error": "In our tests on 61 crystals, our DFT code and VASP agreed within 0.05 eV on a centre and 1 point on a share nine times in ten, but another choice of orbitals often changes a share by 10 to 60% of itself, and typically moves a centre by 0.1 eV, or by 0.3 for an early metal's d and 0.7 for a metal's p."}, "notes": ["Our DFT code projects the states on free atoms' orbitals, made orthogonal by Löwdin's method, and our own script averages over energy, so counts and shares are approximate.", "A shell's centre is the mean energy of the middle 80% of its filled states, over all its element's atoms, and its marks are the means around their 10% and 90% points. Its count includes its share of the bonds, so a formally empty shell has one too.", "Energies are from the Fermi level, and states are counted down to −12 eV, or −17 for P 3p. A shell may have gaps between its marks, so its centre is a mean and needn't be a level. Weight in a distant band can pull a mark far out, and the centre too.", "Densities of states are of both spins, and are converged to about 5%, except beside narrow peaks and in dips. Those at the Fermi level are averaged over about 0.1 eV, so beside a steep edge they take in its tail.", "The rest of the states lies in shells that aren't named, such as most elements' outer s, or in no orbital, as between the atoms. Most metals' empty p shells aren't projected on, so their neighbours' counts and shares take in part of that weight.", "The empty d shell of Ca is projected on for the shares, and not for the counts.", "The d shell of Ca is wide enough to take in part of the neighbours' states, so its weight at the Fermi level can be too high.", "The remaining notes are on the crystal's structure and ground state.", "r²SCAN can give a metal moments that are too large, or that the real one lacks, and can choose the wrong order."], "caution": "The crystal's structure or ground state is in some doubt; see the notes after the results.", "structure": {"cell": {"a": 3.968, "c": 9.339}, "sites": [["Ca", "2g", 0, 0.5, 0.2592], ["Ni", "1a", 0, 0, 0], ["Ni", "2g", 0, 0.5, 0.6157], ["Rh", "1b", 0.5, 0.5, 0], ["P", "1c", 0.5, 0.5, 0.5], ["P", "1d", 0, 0, 0.5], ["P", "2g", 0, 0.5, 0.8593]], "relaxed_in": "r²SCAN", "starting_structure": "a calculated one from the Alexandria database"}, "values": {"filled_shells": {"Ni 3d": {"electrons_per_atom": 8.9, "centre_eV": -2.61, "lower_mark_eV": -4.7, "upper_mark_eV": -1.2}, "Rh 4d": {"electrons_per_atom": 8.4, "centre_eV": -3.34, "lower_mark_eV": -5.7, "upper_mark_eV": -1.1}, "P 3p": {"electrons_per_atom": 3.9, "centre_eV": -4.46, "lower_mark_eV": -6.9, "upper_mark_eV": -1.0}}, "states_at_the_fermi_level_per_eV_per_atom": 0.56, "mean_states_per_eV_per_atom_in_ranges_from_the_fermi_level": {"−1.5 to 0 eV": 0.54, "−0.3 to 0 eV": 0.52, "0 to 0.3 eV": 0.45, "0 to 1.5 eV": 0.39}, "shares_at_the_fermi_level_percent": {"Ni 3d": 33, "P 3p": 29, "Rh 4d": 16, "Ca 3d": 10, "the rest": 13}, "states_at_the_fermi_level_per_eV_per_atom_of_its_element": {"Ca 3d": 0.27, "Ni 3d": 0.61, "Rh 4d": 0.9, "P 3p": 0.4}}, "ground_state": {"method": "r²SCAN", "program": "our DFT code", "energy_above_hull_meV_per_atom": 61, "magnetic_order": "antiferromagnetic", "kind_of_order_is_decided_in_this_method": false}, "notes_on_the_results": {"notes": ["Within 1.5 eV of the Fermi level the density of states, per eV and atom and averaged over about 0.1 eV, is highest (0.83) at the lower end of that range. Within 1.5 eV of the Fermi level it is lowest (0.29) at the upper end of that range.", "The remaining notes are on the crystal's structure and ground state.", "The magnetic order is undecided, since the lowest states are too close to rank with confidence."]}, "run_times": {"this_property": ["Our DFT code, r²SCAN single point with density of states, 4 runs (20 atoms, 1,156-point k-mesh for the density of states, spin-polarised): from 62 s (243 k-points) to 2.6 min (588 k-points) on 16 vCPUs (AMD EPYC), summing to 7.7 min.", "Of these, the runs added for the analysis of the shells (methods run: r²SCAN) used 58 vCPU-minutes.", "Of these, the runs added for the analysis of the Fermi level (methods run: r²SCAN) used 65 vCPU-minutes.", "A calculation may also rest on runs that weren't added for it."]}}